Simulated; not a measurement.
{"material": "Ba on 6H-SiC(0001)", "family": "contacts to silicon carbide", "design": {"semiconductor": "6H-SiC", "face": "(0001)", "contact": "Ba"}, "name": "Ba on 6H-SiC(0001)", "semiconductor": "6H-SiC", "semiconductor_face": "(0001)", "contact": "Ba", "contact_structure": "bcc", "contact_space_group": "Im-3m", "spin": "none, so any magnetic order is left out", "terminating_element": null, "segregated_element": null, "method": "Periodic cells of alternating semiconductor and contact, each with two interfaces and its own orientation of the contact, which takes the strain. The learned potential PET-MAD chose each cell's endings and arrangement. Our DFT code then relaxed all but the semiconductor's middle in r²SCAN (PAW, 480 eV). A barrier joins r²SCAN's Fermi level to the bulk's HSE06 band edges through the electrostatic potential in that middle, with spin–orbit coupling in the valence edge. It is the named face's, and the interface energy is the mean of that face's and the opposite one's. The interface energy is against the bulk semiconductor and the strained contact, whose strain energy is the learned potential's, at the chemical potentials given, which are in the middle of any range that is left free, and against the pure element for any added atoms. That with no reservoir has each cell at the potentials that favour it least, of those that the two crystals allow. A relaxation has settled once its forces are under 0.12 eV/Å and the next step promises under 0.03 eV, or once they are under 0.35 eV/Å and two steps have gained under 0.03 eV.", "check_against_measurements": {"summary": "This method failed its comparison with measurements on such contacts. Against 8 published barriers of cleanly laid or reacted contacts on bare 6H-SiC, it was 0.39 eV off (root mean square), and 0.18 eV too high on average. Seven more, on oxygen-covered 3C-SiC, were 0.71 eV too low. Over all 15, the difference between two contacts was 0.51 eV off, which is worse than the 0.41 eV of predicting none, and had the right sign in only 12 of 23 pairs that differ by 0.2 eV or more. Most compounds, and interface energies, are unchecked. The calculated gaps are 0.11 to 0.14 eV under the measured ones in Hara's thesis (Kyoto University). So these values are this method's, and aren't known to be a real contact's.", "properties": {}}, "notes": ["on this polar face the barrier is rough, as the potential's slope in the semiconductor's middle is followed in a straight line to the face", "every interface is clean and at 0 K; the search lets the outer 3 to 4 Å of each crystal mix, which for a reactive metal can take up most or all of the contact, as that may be only 11 Å thick", "the search is short and can miss the lowest arrangement, and the barriers have no image lowering or band bending", "the k-mesh is shifted to leave out the zone's centre, so states at a band's very edge aren't sampled; a negative barrier means that the Fermi level lies in the band, and its size is rough", "VASP supplied the band edges' small steps from the k-mesh to the true extrema, and the spin–orbit shift", "the search could add or remove outer atoms, so the element that meets the contact needn't be the one that usually ends this face"], "electron_barrier_eV": 0.9, "hole_barrier_eV": 2.01, "hse06_band_gap_eV": 2.91, "interface_energy_J_per_m2": 1.37, "interface_energy_with_no_reservoir_J_per_m2": 1.58, "values_are": "means over the cells", "cells_without_a_result": 0, "barrier_standard_error_eV": 0.19, "barrier_standard_error_is": "from the 0.27 eV by which such a contact's cells usually scatter", "chemical_potentials_against_the_elements_eV": {"Si": -0.36, "C": -0.36, "Ba": 0.0}, "cells": [{"contact_face": "(310)", "contact_strains_percent": [5.2, -4.0], "area_angstrom2": 41.0, "formula": "C40Ba7Si45", "electron_barrier_eV": 1.0, "hole_barrier_eV": 1.91, "interface_energy_J_per_m2": 1.33, "rough_electron_barrier_at_the_opposite_face_eV": 2.23, "k_mesh": [6, 4, 1], "largest_force_eV_per_angstrom": 0.093, "relaxation_settled": true, "thickest_mixed_layer_angstrom": 0.0, "contact_atoms": 7, "contact_atoms_over_3.6_angstrom_from_the_semiconductors": 3, "structure_from_the_learned_potential": {"lattice_angstrom": [[0.0, 5.329, 0.0], [-7.692, -2.664, 0.0], [1.533, 3.055, 32.986]], "species": ["Ba", "Si", "Si", "Si", "Si", "C", "C", "C", "C", "C", "Si", "Si", "Si", "Si", "Si", "C", "C", "C", "C", "C", "Si", "Si", "Si", "Si", "Si", "C", "C", "C", "C", "C", "Si", "Si", "Si", "Si", "Si", "C", "C", "C", "C", "C", "Si", "Si", "Si", "Si", "Si", "C", "C", "C", "C", "C", "Si", "Si", "Si", "Si", "Si", "C", "C", "C", "C", "C", "Si", "Si", "Si", "Si", "Si", "C", "C", "C", "C", "C", "Si", "Si", "Si", "Si", "Si", "C", "C", "C", "C", "C", "Si", "Si", "Si", "Si", "Si", "Si", "Ba", "Ba", "Ba", "Ba", "Ba", "Ba"], "cartesian_positions_angstrom": [[-4.624, -0.789, -10.536], [-2.524, 1.657, -9.816], [-6.738, 1.906, -9.866], [-0.088, 1.544, -9.629], [-1.459, 4.637, -9.652], [-3.033, 1.769, -7.937], [-6.205, 1.777, -7.952], [-4.615, -0.876, -7.858], [-7.688, -0.898, -7.781], [-1.543, 4.443, -7.788], [-4.619, 2.688, -7.355], [-6.12, -0.005, -7.266], [-3.115, -0.01, -7.248], [-1.538, 2.664, -7.206], [-0.001, 5.32, -7.18], [-6.158, 0.009, -5.35], [-3.076, 0.007, -5.34], [-4.616, 2.646, -5.397], [0.007, -0.004, -5.31], [-1.546, 2.664, -5.325], [0.004, 1.783, -4.716], [-4.617, -0.896, -4.748], [-6.141, 1.772, -4.722], [-1.545, 4.445, -4.712], [-3.088, 1.774, -4.724], [0.0, 1.776, -2.831], [-4.615, -0.888, -2.831], [-6.153, 1.776, -2.831], [-1.538, 4.441, -2.831], [-3.077, 1.776, -2.831], [-1.538, 0.888, -2.204], [-6.153, -1.776, -2.204], [0.0, 3.553, -2.204], [-3.077, 3.553, -2.204], [-4.615, 0.888, -2.204], [-1.538, 0.888, -0.317], [-6.153, -1.776, -0.317], [0.0, 3.553, -0.317], [-3.077, 3.553, -0.317], [-4.615, 0.888, -0.317], [-6.153, 0.0, 0.314], [-3.077, 0.0, 0.314], [-4.615, 2.664, 0.314], [0.0, 0.0, 0.314], [-1.538, 2.664, 0.314], [-6.153, 0.0, 2.206], [-3.077, 0.0, 2.206], [-4.615, 2.664, 2.206], [0.0, 0.0, 2.206], [-1.538, 2.664, 2.206], [-1.538, 0.888, 2.831], [-6.153, -1.776, 2.831], [0.0, 3.553, 2.831], [-3.077, 3.553, 2.831], [-4.615, 0.888, 2.831], [-1.531, 0.886, 4.726], [-6.154, -1.773, 4.73], [-0.008, 3.55, 4.726], [-3.076, 3.556, 4.73], [-4.615, 0.894, 4.716], [0.002, 1.778, 5.36], [-4.615, -0.872, 5.341], [-6.163, 1.77, 5.335], [-1.541, 4.442, 5.359], [-3.067, 1.77, 5.335], [-6.165, 1.764, 7.222], [-3.063, 1.765, 7.223], [-4.615, -0.861, 7.238], [-7.688, -0.885, 7.272], [-1.544, 4.445, 7.269], [-4.614, 2.667, 7.749], [-7.687, 2.662, 7.877], [-1.544, 2.666, 7.88], [-6.156, 0.004, 7.899], [-3.074, 0.005, 7.9], [-4.616, 2.678, 9.571], [-7.671, 2.658, 9.779], [-1.57, 2.664, 9.783], [-6.158, 0.003, 9.893], [-3.077, 0.003, 9.893], [-6.079, 1.848, 10.349], [-3.155, 1.843, 10.356], [-4.615, -0.974, 10.382], [-0.072, 1.741, 10.474], [-1.48, 4.413, 10.494], [-4.624, 2.73, 12.372], [-6.667, 0.143, 13.193], [-2.52, 0.155, 13.371], [-5.03, 2.709, 16.112], [-0.826, 2.827, 17.135], [-3.695, -0.012, 19.452], [-7.074, 3.267, 20.647]]}, "structure_relaxed_in_r2scan": {"lattice_angstrom": [[0.0, 5.329, 0.0], [-7.692, -2.664, 0.0], [1.611, 3.077, 32.977]], "species": ["Ba", "Si", "Si", "Si", "Si", "C", "C", "C", "C", "C", "Si", "Si", "Si", "Si", "Si", "C", "C", "C", "C", "C", "Si", "Si", "Si", "Si", "Si", "C", "C", "C", "C", "C", "Si", "Si", "Si", "Si", "Si", "C", "C", "C", "C", "C", "Si", "Si", "Si", "Si", "Si", "C", "C", "C", "C", "C", "Si", "Si", "Si", "Si", "Si", "C", "C", "C", "C", "C", "Si", "Si", "Si", "Si", "Si", "C", "C", "C", "C", "C", "Si", "Si", "Si", "Si", "Si", "C", "C", "C", "C", "C", "Si", "Si", "Si", "Si", "Si", "Si", "Ba", "Ba", "Ba", "Ba", "Ba", "Ba"], "cartesian_positions_angstrom": [[-4.623, -0.767, -10.526], [-2.529, 1.663, -9.785], [-6.733, 1.942, -9.864], [-0.096, 1.52, -9.632], [-1.45, 4.652, -9.654], [-3.035, 1.767, -7.927], [-6.204, 1.778, -7.958], [-4.612, -0.874, -7.854], [-7.69, -0.901, -7.784], [-1.542, 4.442, -7.787], [-4.62, 2.688, -7.353], [-6.124, -0.007, -7.273], [-3.109, -0.013, -7.24], [-1.535, 2.665, -7.207], [0.001, 5.32, -7.174], [-6.158, 0.008, -5.352], [-3.071, 0.007, -5.336], [-4.618, 2.651, -5.395], [0.009, -0.005, -5.306], [-1.546, 2.663, -5.325], [0.003, 1.783, -4.719], [-4.615, -0.892, -4.748], [-6.139, 1.769, -4.724], [-1.542, 4.442, -4.714], [-3.091, 1.775, -4.727], [0.0, 1.776, -2.831], [-4.615, -0.888, -2.831], [-6.153, 1.776, -2.831], [-1.538, 4.441, -2.831], [-3.077, 1.776, -2.831], [-1.538, 0.888, -2.204], [-6.153, -1.776, -2.204], [0.0, 3.553, -2.204], [-3.077, 3.553, -2.204], [-4.615, 0.888, -2.204], [-1.538, 0.888, -0.317], [-6.153, -1.776, -0.317], [0.0, 3.553, -0.317], [-3.077, 3.553, -0.317], [-4.615, 0.888, -0.317], [-6.153, 0.0, 0.314], [-3.077, 0.0, 0.314], [-4.615, 2.664, 0.314], [0.0, 0.0, 0.314], [-1.538, 2.664, 0.314], [-6.153, 0.0, 2.206], [-3.077, 0.0, 2.206], [-4.615, 2.664, 2.206], [0.0, 0.0, 2.206], [-1.538, 2.664, 2.206], [-1.538, 0.888, 2.831], [-6.153, -1.776, 2.831], [0.0, 3.553, 2.831], [-3.077, 3.553, 2.831], [-4.615, 0.888, 2.831], [-1.528, 0.883, 4.724], [-6.15, -1.773, 4.732], [-0.008, 3.549, 4.724], [-3.078, 3.551, 4.732], [-4.616, 0.894, 4.714], [0.004, 1.778, 5.359], [-4.613, -0.872, 5.344], [-6.163, 1.77, 5.335], [-1.542, 4.441, 5.36], [-3.066, 1.764, 5.336], [-6.168, 1.763, 7.22], [-3.062, 1.759, 7.219], [-4.613, -0.867, 7.242], [-7.688, -0.882, 7.267], [-1.54, 4.442, 7.267], [-4.612, 2.661, 7.752], [-7.686, 2.664, 7.885], [-1.548, 2.662, 7.889], [-6.156, 0.002, 7.906], [-3.069, 0.0, 7.913], [-4.61, 2.667, 9.569], [-7.658, 2.64, 9.777], [-1.571, 2.644, 9.782], [-6.157, -0.009, 9.898], [-3.062, -0.002, 9.902], [-6.07, 1.843, 10.343], [-3.153, 1.842, 10.364], [-4.606, -0.979, 10.377], [-0.082, 1.717, 10.502], [-1.455, 4.383, 10.552], [-4.596, 2.754, 12.335], [-6.671, 0.21, 13.134], [-2.502, 0.244, 13.322], [-5.098, 2.69, 16.052], [-0.791, 2.852, 17.16], [-3.738, -0.018, 19.401], [-7.053, 3.284, 20.701]]}}, {"contact_face": "(110)", "contact_strains_percent": [5.2, -3.4], "area_angstrom2": 73.8, "formula": "C81Ba21Si83", "electron_barrier_eV": 0.8, "hole_barrier_eV": 2.11, "interface_energy_J_per_m2": 1.41, "rough_electron_barrier_at_the_opposite_face_eV": 2.46, "k_mesh": [4, 4, 1], "largest_force_eV_per_angstrom": 0.112, "relaxation_settled": true, "thickest_mixed_layer_angstrom": 0.0, "contact_atoms": 21, "contact_atoms_over_3.6_angstrom_from_the_semiconductors": 12, "structure_from_the_learned_potential": {"lattice_angstrom": [[-1.538, 7.993, 0.0], [-9.23, 0.0, 0.0], [2.156, -2.296, 40.597]], "species": ["Ba", "Ba", "Ba", "Ba", "Ba", "C", "C", "C", "C", "C", "C", "C", "C", "C", "Si", "Si", "Si", "Si", "Si", "Si", "Si", "Si", "Si", "C", "C", "C", "C", "C", "C", "C", "C", "C", "Si", "Si", "Si", "Si", "Si", "Si", "Si", "Si", "Si", "C", "C", "C", "C", "C", "C", "C", "C", "C", "Si", "Si", "Si", "Si", "Si", "Si", "Si", "Si", "Si", "C", "C", "C", "C", "C", "C", "C", "C", "C", "Si", "Si", "Si", "Si", "Si", "Si", "Si", "Si", "Si", "C", "C", "C", "C", "C", "C", "C", "C", "C", "Si", "Si", "Si", "Si", "Si", "Si", "Si", "Si", "Si", "C", "C", "C", "C", "C", "C", "C", "C", "C", "Si", "Si", "Si", "Si", "Si", "Si", "Si", "Si", "Si", "C", "C", "C", "C", "C", "C", "C", "C", "C", "Si", "Si", "Si", "Si", "Si", "Si", "Si", "Si", "Si", "C", "C", "C", "C", "C", "C", "C", "C", "C", "Si", "Si", "Si", "Si", "Si", "Si", "Si", "Si", "Si", "C", "C", "C", "C", "C", "C", "C", "C", "C", "Si", "Si", "Si", "Si", "Si", "Si", "Si", "Si", "Si", "Si", "Si", "Ba", "Ba", "Ba", "Ba", "Ba", "Ba", "Ba", "Ba", "Ba", "Ba", "Ba", "Ba", "Ba", "Ba", "Ba", "Ba"], "cartesian_positions_angstrom": [[-3.033, 6.308, -12.641], [-0.813, 2.592, -12.594], [-4.449, 2.319, -12.559], [-8.571, 7.803, -12.528], [-6.553, 5.129, -12.482], [-3.056, 3.558, -10.514], [-4.635, 6.218, -10.434], [-1.536, 0.89, -10.45], [-6.141, 3.549, -10.412], [-1.535, 6.244, -10.407], [-4.66, 0.884, -10.41], [-7.716, 6.221, -10.377], [-9.209, 3.547, -10.361], [-7.709, 0.89, -10.332], [-1.529, 4.456, -9.857], [-4.591, 4.448, -9.834], [-3.067, 1.765, -9.839], [-6.158, 7.119, -9.821], [-6.177, 1.788, -9.787], [-3.09, 7.138, -9.787], [-7.711, 4.426, -9.769], [-9.228, 1.762, -9.766], [-9.26, 7.086, -9.73], [-3.08, 1.781, -7.896], [-4.604, 4.438, -7.891], [-1.543, 4.444, -7.892], [-6.156, 7.104, -7.876], [-3.082, 7.112, -7.866], [-6.158, 1.778, -7.856], [-7.686, 4.437, -7.853], [-9.238, 7.1, -7.829], [-9.243, 1.774, -7.845], [-3.074, 5.329, -7.268], [-1.549, 2.674, -7.264], [-6.143, 5.329, -7.264], [-4.615, 2.666, -7.268], [-3.085, 0.005, -7.262], [-9.236, 5.317, -7.245], [-7.69, 7.993, -7.247], [-7.696, 2.66, -7.24], [-1.548, 7.994, -7.234], [-7.693, 7.992, -5.339], [-7.694, 2.662, -5.336], [-9.234, 5.323, -5.339], [-4.619, 7.998, -5.349], [-4.616, 2.666, -5.351], [-6.151, 5.328, -5.348], [-0.006, -0.001, -5.332], [-1.545, 2.667, -5.348], [-3.078, 5.331, -5.352], [-9.232, 7.102, -4.728], [-9.236, 1.778, -4.728], [-1.544, 4.44, -4.729], [-6.154, 7.105, -4.73], [-6.152, 1.776, -4.73], [-7.691, 4.44, -4.729], [-3.083, 7.105, -4.729], [-3.08, 1.779, -4.731], [-4.614, 4.441, -4.732], [-9.23, 7.105, -2.831], [-9.23, 1.776, -2.831], [-1.538, 4.441, -2.831], [-6.153, 7.105, -2.831], [-6.153, 1.776, -2.831], [-7.692, 4.441, -2.831], [-3.077, 7.105, -2.831], [-3.077, 1.776, -2.831], [-4.615, 4.441, -2.831], [-1.538, 6.217, -2.204], [-1.538, 0.888, -2.204], [-3.077, 3.553, -2.204], [-7.692, 6.217, -2.204], [-7.692, 0.888, -2.204], [-9.23, 3.553, -2.204], [-4.615, 6.217, -2.204], [-4.615, 0.888, -2.204], [-6.153, 3.553, -2.204], [-1.538, 6.217, -0.317], [-1.538, 0.888, -0.317], [-3.077, 3.553, -0.317], [-7.692, 6.217, -0.317], [-7.692, 0.888, -0.317], [-9.23, 3.553, -0.317], [-4.615, 6.217, -0.317], [-4.615, 0.888, -0.317], [-6.153, 3.553, -0.317], [-7.692, 7.993, 0.314], [-7.692, 2.664, 0.314], [-9.23, 5.329, 0.314], [-4.615, 7.993, 0.314], [-4.615, 2.664, 0.314], [-6.153, 5.329, 0.314], [0.0, 0.0, 0.314], [-1.538, 2.664, 0.314], [-3.077, 5.329, 0.314], [-7.692, 7.993, 2.206], [-7.692, 2.664, 2.206], [-9.23, 5.329, 2.206], [-4.615, 7.993, 2.206], [-4.615, 2.664, 2.206], [-6.153, 5.329, 2.206], [0.0, 0.0, 2.206], [-1.538, 2.664, 2.206], [-3.077, 5.329, 2.206], [-1.538, 6.217, 2.831], [-1.538, 0.888, 2.831], [-3.077, 3.553, 2.831], [-7.692, 6.217, 2.831], [-7.692, 0.888, 2.831], [-9.23, 3.553, 2.831], [-4.615, 6.217, 2.831], [-4.615, 0.888, 2.831], [-6.153, 3.553, 2.831], [-1.539, 6.209, 4.716], [-1.53, 0.89, 4.734], [-3.084, 3.554, 4.718], [-7.695, 6.212, 4.724], [-7.698, 0.897, 4.726], [-9.226, 3.549, 4.736], [-4.613, 6.225, 4.721], [-4.615, 0.89, 4.728], [-6.146, 3.552, 4.721], [-9.24, 7.11, 5.325], [-9.23, 1.78, 5.378], [-1.548, 4.429, 5.341], [-6.158, 7.101, 5.336], [-6.158, 1.779, 5.346], [-7.677, 4.432, 5.349], [-3.067, 7.101, 5.345], [-3.071, 1.782, 5.342], [-4.617, 4.455, 5.345], [-9.249, 7.113, 7.203], [-6.16, 7.106, 7.228], [-3.067, 1.791, 7.231], [-1.554, 4.42, 7.232], [-6.167, 1.78, 7.243], [-4.621, 4.464, 7.239], [-3.063, 7.101, 7.237], [-7.661, 4.428, 7.256], [-9.227, 1.772, 7.312], [-9.23, 5.323, 7.75], [-4.607, 7.997, 7.812], [-7.712, 7.986, 7.82], [-4.618, 2.683, 7.823], [-3.078, 5.328, 7.873], [-6.141, 5.349, 7.901], [-1.543, 7.98, 7.914], [-1.543, 2.66, 7.917], [-7.686, 2.66, 7.93], [-9.22, 5.319, 9.579], [-4.601, 8.003, 9.662], [-4.628, 2.703, 9.676], [-7.735, 7.976, 9.703], [-3.076, 5.317, 9.789], [-1.55, 7.969, 9.875], [-6.144, 5.382, 9.894], [-1.55, 2.66, 9.917], [-7.682, 2.66, 9.936], [-1.472, 4.499, 10.34], [-9.219, 7.021, 10.354], [-6.149, 7.246, 10.353], [-3.181, 1.734, 10.364], [-7.742, 4.5, 10.374], [-6.055, 1.729, 10.374], [-3.153, 7.086, 10.445], [-4.59, 4.407, 10.502], [-9.244, 1.742, 10.603], [-4.6, 0.935, 12.279], [-9.11, 5.294, 12.34], [-2.425, 3.193, 13.327], [-7.35, 2.581, 13.239], [-1.919, 7.511, 13.332], [-5.836, 5.926, 13.277], [-0.588, 1.271, 17.192], [-5.056, 1.1, 16.557], [-8.757, 5.267, 16.518], [-3.897, 5.254, 17.131], [-9.709, 7.264, 20.407], [-5.176, 7.373, 20.504], [-6.76, 3.328, 20.222], [-2.182, 3.378, 20.479], [-8.104, 5.426, 23.876], [-3.506, 5.383, 24.108], [-5.149, 1.423, 23.937], [-0.482, 1.438, 23.827]]}, "structure_relaxed_in_r2scan": {"lattice_angstrom": [[-1.538, 7.993, 0.0], [-9.23, 0.0, 0.0], [1.994, -2.337, 40.601]], "species": ["Ba", "Ba", "Ba", "Ba", "Ba", "C", "C", "C", "C", "C", "C", "C", "C", "C", "Si", "Si", "Si", "Si", "Si", "Si", "Si", "Si", "Si", "C", "C", "C", "C", "C", "C", "C", "C", "C", "Si", "Si", "Si", "Si", "Si", "Si", "Si", "Si", "Si", "C", "C", "C", "C", "C", "C", "C", "C", "C", "Si", "Si", "Si", "Si", "Si", "Si", "Si", "Si", "Si", "C", "C", "C", "C", "C", "C", "C", "C", "C", "Si", "Si", "Si", "Si", "Si", "Si", "Si", "Si", "Si", "C", "C", "C", "C", "C", "C", "C", "C", "C", "Si", "Si", "Si", "Si", "Si", "Si", "Si", "Si", "Si", "C", "C", "C", "C", "C", "C", "C", "C", "C", "Si", "Si", "Si", "Si", "Si", "Si", "Si", "Si", "Si", "C", "C", "C", "C", "C", "C", "C", "C", "C", "Si", "Si", "Si", "Si", "Si", "Si", "Si", "Si", "Si", "C", "C", "C", "C", "C", "C", "C", "C", "C", "Si", "Si", "Si", "Si", "Si", "Si", "Si", "Si", "Si", "C", "C", "C", "C", "C", "C", "C", "C", "C", "Si", "Si", "Si", "Si", "Si", "Si", "Si", "Si", "Si", "Si", "Si", "Ba", "Ba", "Ba", "Ba", "Ba", "Ba", "Ba", "Ba", "Ba", "Ba", "Ba", "Ba", "Ba", "Ba", "Ba", "Ba"], "cartesian_positions_angstrom": [[-3.08, 6.41, -12.583], [-0.916, 2.772, -12.503], [-4.51, 2.294, -12.493], [-8.843, 7.732, -12.529], [-6.451, 5.256, -12.413], [-3.046, 3.553, -10.481], [-4.62, 6.22, -10.396], [-1.518, 0.878, -10.443], [-6.14, 3.543, -10.406], [-1.524, 6.239, -10.397], [-4.635, 0.88, -10.367], [-7.719, 6.22, -10.357], [-9.21, 3.54, -10.295], [-7.695, 0.879, -10.309], [-1.53, 4.465, -9.815], [-4.582, 4.438, -9.816], [-3.042, 1.756, -9.821], [-6.155, 7.119, -9.793], [-6.173, 1.778, -9.773], [-3.071, 7.139, -9.754], [-7.7, 4.42, -9.757], [-9.218, 1.744, -9.752], [-9.252, 7.084, -9.696], [-3.074, 1.781, -7.892], [-4.606, 4.437, -7.886], [-1.542, 4.446, -7.879], [-6.155, 7.104, -7.868], [-3.078, 7.11, -7.857], [-6.153, 1.779, -7.855], [-7.681, 4.44, -7.852], [-9.232, 7.102, -7.82], [-9.24, 1.772, -7.843], [-3.076, 5.327, -7.256], [-1.544, 2.674, -7.255], [-6.144, 5.329, -7.254], [-4.612, 2.665, -7.262], [-3.083, 0.004, -7.255], [-9.229, 5.318, -7.238], [-7.686, 7.996, -7.238], [-7.692, 2.662, -7.241], [-1.542, 7.997, -7.224], [-7.689, 7.993, -5.336], [-7.692, 2.664, -5.338], [-9.23, 5.325, -5.338], [-4.617, 7.997, -5.347], [-4.612, 2.666, -5.35], [-6.148, 5.329, -5.345], [-0.003, -0.001, -5.329], [-1.544, 2.668, -5.345], [-3.078, 5.33, -5.347], [-9.229, 7.104, -4.724], [-9.233, 1.78, -4.725], [-1.54, 4.442, -4.726], [-6.152, 7.104, -4.727], [-6.151, 1.777, -4.727], [-7.689, 4.44, -4.726], [-3.081, 7.105, -4.725], [-3.078, 1.778, -4.728], [-4.614, 4.441, -4.728], [-9.23, 7.105, -2.831], [-9.23, 1.776, -2.831], [-1.538, 4.441, -2.831], [-6.153, 7.105, -2.831], [-6.153, 1.776, -2.831], [-7.692, 4.441, -2.831], [-3.077, 7.105, -2.831], [-3.077, 1.776, -2.831], [-4.615, 4.441, -2.831], [-1.538, 6.217, -2.204], [-1.538, 0.888, -2.204], [-3.077, 3.553, -2.204], [-7.692, 6.217, -2.204], [-7.692, 0.888, -2.204], [-9.23, 3.553, -2.204], [-4.615, 6.217, -2.204], [-4.615, 0.888, -2.204], [-6.153, 3.553, -2.204], [-1.538, 6.217, -0.317], [-1.538, 0.888, -0.317], [-3.077, 3.553, -0.317], [-7.692, 6.217, -0.317], [-7.692, 0.888, -0.317], [-9.23, 3.553, -0.317], [-4.615, 6.217, -0.317], [-4.615, 0.888, -0.317], [-6.153, 3.553, -0.317], [-7.692, 7.993, 0.314], [-7.692, 2.664, 0.314], [-9.23, 5.329, 0.314], [-4.615, 7.993, 0.314], [-4.615, 2.664, 0.314], [-6.153, 5.329, 0.314], [0.0, 0.0, 0.314], [-1.538, 2.664, 0.314], [-3.077, 5.329, 0.314], [-7.692, 7.993, 2.206], [-7.692, 2.664, 2.206], [-9.23, 5.329, 2.206], [-4.615, 7.993, 2.206], [-4.615, 2.664, 2.206], [-6.153, 5.329, 2.206], [0.0, 0.0, 2.206], [-1.538, 2.664, 2.206], [-3.077, 5.329, 2.206], [-1.538, 6.217, 2.831], [-1.538, 0.888, 2.831], [-3.077, 3.553, 2.831], [-7.692, 6.217, 2.831], [-7.692, 0.888, 2.831], [-9.23, 3.553, 2.831], [-4.615, 6.217, 2.831], [-4.615, 0.888, 2.831], [-6.153, 3.553, 2.831], [-1.54, 6.21, 4.72], [-1.53, 0.891, 4.735], [-3.082, 3.554, 4.721], [-7.692, 6.213, 4.727], [-7.698, 0.895, 4.726], [-9.227, 3.55, 4.74], [-4.61, 6.225, 4.723], [-4.614, 0.889, 4.731], [-6.144, 3.555, 4.722], [-9.239, 7.111, 5.327], [-9.229, 1.778, 5.378], [-1.549, 4.43, 5.341], [-6.152, 7.103, 5.342], [-6.159, 1.78, 5.344], [-7.675, 4.432, 5.35], [-3.066, 7.104, 5.348], [-3.07, 1.781, 5.344], [-4.613, 4.456, 5.346], [-9.245, 7.114, 7.203], [-6.154, 7.107, 7.231], [-3.067, 1.788, 7.234], [-1.552, 4.426, 7.234], [-6.163, 1.779, 7.241], [-4.615, 4.463, 7.244], [-3.064, 7.102, 7.245], [-7.663, 4.43, 7.255], [-9.23, 1.777, 7.324], [-9.228, 5.328, 7.756], [-4.604, 7.995, 7.83], [-7.706, 7.984, 7.825], [-4.615, 2.681, 7.829], [-3.076, 5.332, 7.892], [-6.138, 5.351, 7.904], [-1.541, 7.979, 7.926], [-1.55, 2.665, 7.926], [-7.68, 2.661, 7.933], [-9.213, 5.319, 9.577], [-4.596, 7.997, 9.685], [-4.626, 2.686, 9.679], [-7.732, 7.974, 9.703], [-3.073, 5.315, 9.816], [-1.546, 7.957, 9.886], [-6.136, 5.375, 9.886], [-1.554, 2.663, 9.941], [-7.672, 2.666, 9.939], [-1.459, 4.509, 10.346], [-9.207, 7.016, 10.361], [-6.15, 7.234, 10.37], [-3.184, 1.725, 10.376], [-7.734, 4.509, 10.373], [-6.061, 1.722, 10.371], [-3.152, 7.082, 10.527], [-4.598, 4.388, 10.53], [-9.232, 1.742, 10.621], [-4.68, 0.944, 12.291], [-9.044, 5.364, 12.298], [-2.307, 3.177, 13.2], [-7.262, 2.805, 13.21], [-1.611, 7.632, 13.395], [-5.513, 6.029, 13.358], [-0.63, 1.334, 17.202], [-5.057, 1.193, 16.355], [-8.672, 5.298, 16.483], [-3.859, 5.195, 17.155], [-9.845, 7.203, 20.396], [-5.287, 7.37, 20.406], [-6.779, 3.262, 20.282], [-2.149, 3.301, 20.518], [-8.204, 5.3, 23.875], [-3.594, 5.396, 23.911], [-5.112, 1.377, 23.998], [-0.521, 1.316, 23.929]]}}], "notes_on_the_results": {"notes": ["the search could add or remove atoms at the chemical potentials given, as if from a reservoir, and the interface energy includes what that gained; had the two crystals been their only source, with pure elements left over, the same cells would give 1.58 J/m², or less if those elements reacted in turn"]}, "run_times": ["structure search with the learned potential PET-MAD, 3 runs (92 to 185 atoms): 416 to 939 s each on 16 vCPUs (AMD EPYC).", "r²SCAN relaxation in our DFT code, 2 runs (92 to 185 atoms): 49 to 350 s each on 16 vCPUs (AMD EPYC).", "r²SCAN single point in our DFT code (92 atoms): 84 s on 16 vCPUs (AMD EPYC).", "r²SCAN single point in our DFT code (185 atoms): 185 s on 16 vCPUs (AMD EPYC)."]}